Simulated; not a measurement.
{"formula": "Bi2Se2IBr", "space_group": "P3m1", "property": "refractive index and optical absorption", "method": {"name": "r²SCAN+rVV10 by independent particles, moved to HSE06's gap, without excitons, local fields, phonons or spin–orbit coupling", "program": "dft", "known_error": "In our test on PbTe, whose gap spin–orbit coupling nearly closes, this method falsely made it a solar cell of 28% efficiency."}, "notes": ["Local fields would lower the index and the absorption most for light polarised perpendicular to its layers. In our tests on four layered semiconductors, that index less the one within the layers was 0.2 to 0.6 too high, so a large birefringence may be half the real one, and a small one many times too small or of the wrong sign. If p, d or f levels of Bi and I form a band edge, spin–orbit coupling mixes them, which can brighten a weak or forbidden transition, though not one that parity forbids.", "The onsets share the error of HSE06's gap. In our tests on 56 compounds of Tl, Pb or Bi, HSE06 without spin–orbit coupling missed the measured gap by 0.5 eV on average, and was usually too wide.", "The remaining notes are on the crystal's structure and ground state.", "The ground state's two gaps alone don't show whether spin–orbit coupling has inverted the bands.", "Without spin–orbit coupling, the gap in r²SCAN+rVV10 of a compound of Pb, Bi or Po can be far wider than the real one, as it is in PbTe and Bi₂Te₃.", "With spin–orbit coupling a gap in r²SCAN+rVV10 is usually too narrow, unless the bands are inverted, so it needn't be nearer the real one than the gap without."], "caution": "Some of these results are doubtful; see the notes after them.", "values": {"refractive_index_at_long_wavelengths": 3.02, "electronic_permittivity": 9.13, "refractive_index_at_589_nm": 3.51, "refractive_index_at_589_nm_by_polarisation": {"across c": 3.63, "along c": 3.25}, "birefringence_at_long_wavelengths": 0.201, "birefringence_at_589_nm": 0.386, "abbe_number": null, "onset_of_direct_absorption_at_1_per_μm_eV": 1.84, "onset_above_band_gap_eV": 0.11, "onset_of_direct_absorption_at_10_per_μm_eV": 2.5, "direct_absorption_at_589_nm_per_μm": 2.0, "efficiency_of_an_ideal_solar_cell_0.5_μm_thick_by_direct_absorption_percent": 22.8}, "structure": {"cell": {"a": 4.17, "c": 13.2}, "sites": [["Bi", "1a", 0, 0, 0], ["Bi", "1b", "1/3", "2/3", 0.4814], ["Se", "1a", 0, 0, 0.3667], ["Se", "1b", "1/3", "2/3", 0.8845], ["I", "1c", "2/3", "1/3", 0.6459], ["Br", "1c", "2/3", "1/3", 0.1438]], "relaxed_in": "r²SCAN+rVV10", "starting_structure": "a calculated one from the Open Quantum Materials Database"}, "ground_state": {"method": "r²SCAN+rVV10", "program": "dft", "energy_above_hull_meV_per_atom": 10, "magnetic_order": "none"}, "notes_on_the_results": {"notes": ["Spin–orbit coupling takes much of HSE06's gap, so this spectrum, which lacks it, may be far from the real one.", "Every transition is moved up by 0.28 eV, which makes the least direct gap 1.80 eV, as in HSE06. The band gap in HSE06 is 1.73 eV, and without phonons nothing is absorbed between the two.", "The transition across r²SCAN+rVV10's least direct gap, at Γ, is weak: its Kane energy 2|p|²/m is 0.46 eV, as a mean over polarisations (0.00 across c and 1.4 along c). The first transition at that point whose mean Kane energy is 1 eV or more lies 1.17 eV higher.", "The polarisations' onsets lie close together: their spread, from where one reaches 1 per μm to where all do, is 0.07 eV.", "Up to 9 eV, the mean ε₂, smoothed by 0.1 eV, has peaks of 17 at 3.7 eV, 19 at 4.5 eV and 2.2 at 7.4 eV.", "Light of 589 nm lies above the direct gap, so the index there is the real part of a complex one, which we haven't tested and which can change fast with the wavelength. The mean index rises by 0.4931 from 656 to 486 nm, for an Abbe number of 5.1, which doesn't count, since the crystal absorbs at or near those wavelengths.", "Sunlight (AM1.5G) offers 21.7 mA/cm² above the band gap of 1.73 eV, of which a film 500 nm thick on a mirror, with no reflection at its front, absorbs 17.4 by direct transitions. With only the radiative loss of a perfect absorber with that gap, a film's efficiency would be 22.8%.", "Spin–orbit coupling, which is left out, narrows the least direct gap by 0.95 eV, and may move the onsets by as much. The absorption at 589 nm could then be much stronger. A solar cell's efficiency could be far from this one."]}, "run_times": {"this_property": ["HSE06 single point with band energies (6 atoms, 98 k-points, bands at 2 k-points): 50 s on 16 vCPUs (Intel Xeon).", "r²SCAN+rVV10 single point with independent-particle optics (6 atoms, 144 k-points, 78 bands, k·p interpolation between the k-points): 45 s on 4 vCPUs (Intel Xeon).", "r²SCAN+rVV10 single point with independent-particle optics (6 atoms, 144 k-points, 1 k-point for the optics, 13 empty bands): 38 s on 4 vCPUs (Intel Xeon).", "Together these used 19 vCPU-minutes."]}}